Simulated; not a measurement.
{"material": "β-Al₀.₇₅Ga₁.₂₅O₃/β-Al₁.₅Ga₀.₅O₃ on β-Al₁.₂₅Ga₀.₇₅O₃(010)", "family": "junctions of β-Ga₂O₃'s alloys", "design": {"substrate": "beta-Al1.25Ga0.75O3", "face": "010", "first": "beta-Al0.75Ga1.25O3", "second": "beta-Al1.5Ga0.5O3"}, "junction": "β-Al₀.₇₅Ga₁.₂₅O₃/β-Al₁.₅Ga₀.₅O₃ on β-Al₁.₂₅Ga₀.₇₅O₃(010)", "structure": "β-gallia", "substrate": "β-Al₁.₂₅Ga₀.₇₅O₃", "face": "(010)", "method": {"program": "dft", "version": "0.2.0 for most permittivities and relaxations of superlattices", "settings": "PAW at 520 eV. Each layer is relaxed in r²SCAN as a strained bulk crystal. Its band edges are those of a dielectric-dependent hybrid, which is PBE0 with its share of exact exchange set once to the inverse of the layer's electronic permittivity in r²SCAN. r²SCAN adds the shifts from a finer k-mesh and from spin–orbit coupling. The potentials at the atoms of an r²SCAN superlattice line up the two layers, whose middles are held while the interfaces relax, and the barriers are the mean of its two interfaces'."}, "check_against_measurements": {"summary": "The barrier for electrons was compared with 10 measured junctions of β-(Al,Ga)₂O₃ on β-Ga₂O₃ (Bhuiyan et al., 2020, 2021 and 2023; Wakabayashi et al., 2018), each a valence offset from photoemission plus measured gaps, with up to 52% Al, which was rounded to eighths. Its mean error was 0.07 eV in a value and 0.12 eV in a change between two junctions, but nine of the ten come from one laboratory and are uncertain by 0.15 to 0.2 eV, and four are on (100), which isn't offered here since its calculated value depends by up to 0.2 eV on where the alloy's cell is cut. The barrier for holes, on which the type of alignment rests, failed its check, and the face's effect, alloys with In or more Al, other substrates and the gaps are unchecked.", "properties": {"barrier for electrons": {"bar": "met", "least_change_taken_as_resolved": "0.2 eV"}}, "failed": {"barrier for holes": "an error in a change of 0.133 eV, against a bar of 0.06 and 0.125 for predicting no change"}}, "warnings": "An alloy is one small ordered cell, the interfaces are undoped, and the atoms don't vibrate. Whether a layer could be grown, or would relax its strain, separate or take another structure, is untested.", "definitions": "The barrier for electrons is the second layer's conduction edge less the first's, and that for holes is the first's valence edge less the second's. Of the four methods, the last is the result, and the only one that the check against measurements speaks of. The substrate only sets the lattice in the plane. Strain is positive under tension, against a lattice that in an alloy is interpolated linearly between calculated ones.", "barriers_from_the_first_layer_into_the_second_eV": {"r²SCAN": {"electrons": 0.69, "holes": -0.082}, "HSE06": {"electrons": 0.65, "holes": -0.047}, "dielectric-dependent hybrid": {"electrons": 0.752, "holes": 0.147}, "that hybrid with spin–orbit coupling": {"electrons": 0.752, "holes": 0.147}}, "calculated_alignment": "straddling (type I)", "layers": [{"material": "β-Al₀.₇₅Ga₁.₂₅O₃", "is_an_ordered_model_of_an_alloy": true, "strains_along_the_cell_vectors_in_the_plane_percent": [-0.84, -0.92], "principal_strains_in_the_plane_percent": [-0.96, -0.82], "strain_along_the_growth_percent": -0.09, "mean_bonds_A": {"Al–O": 1.925, "Ga–O": 1.977, "Ga–O in tetrahedra": 1.834}, "electronic_permittivity_r2scan": 3.43, "share_of_exact_exchange": 0.291, "orbitals_of_the_edges_r2scan": {"valence": {"O 2p": 0.98, "Ga 4p": 0.008}, "conduction": {"O 2s": 0.313, "O 2p": 0.053, "Al 3s": 0.128, "Ga 4s": 0.496, "Ga 4p": 0.008}}, "gap_eV": {"r²SCAN": 3.805, "HSE06": 4.943, "dielectric-dependent hybrid": 6.103, "that hybrid with spin–orbit coupling": 6.104}, "structure_before_relaxing_A": {"symbols": ["O", "O", "O", "O", "O", "O", "O", "O", "O", "O", "O", "O", "Al", "Al", "Al", "Ga", "Ga", "Ga", "Ga", "Ga"], "cell": [[5.69, 0.0, 0.0], [-2.888699, 11.621361, 0.0], [0.0, 0.0, 3.007089]], "positions": [[0.149265, 1.917525, 0.0], [2.703725, 2.010496, 0.0], [0.029535, 5.764195, 0.0], [2.771766, 5.857166, 0.0], [0.097576, 9.610866, 0.0], [2.652036, 9.703837, 0.0], [4.216115, 0.046485, 1.503545], [1.541925, 3.800185, 1.503545], [4.096386, 3.893156, 1.503545], [-1.295085, 7.728205, 1.503545], [1.259375, 7.821176, 1.503545], [-1.414815, 11.574876, 1.503545], [2.921182, 3.951263, 0.0], [-0.119882, 7.670099, 0.0], [1.324468, 1.859418, 1.503545], [1.476833, 9.761944, 1.503545], [4.263567, 1.045923, 0.0], [-1.462266, 10.575439, 0.0], [-0.017917, 4.764758, 1.503545], [2.819217, 6.856603, 1.503545]]}, "structure_after_relaxing_A": {"symbols": ["O", "O", "O", "O", "O", "O", "O", "O", "O", "O", "O", "O", "Al", "Al", "Al", "Ga", "Ga", "Ga", "Ga", "Ga"], "cell": [[5.69, 0.0, 0.0], [-2.888699, 11.621361, 0.0], [0.0, 0.0, 2.988161]], "positions": [[0.201806, 1.948724, 0.0], [2.680876, 2.050737, 0.0], [0.009386, 5.801218, 0.0], [2.77587, 5.77902, 0.0], [0.078107, 9.563183, 0.0], [2.678513, 9.676139, 0.0], [4.224963, 0.052344, 1.49408], [1.559701, 3.784884, 1.49408], [4.052059, 3.875562, 1.49408], [-1.264488, 7.695537, 1.49408], [1.220147, 7.780746, 1.49408], [-1.416266, 11.664707, 1.49408], [2.896753, 3.947461, 0.0], [-0.120386, 7.645602, 0.0], [1.350328, 1.889858, 1.49408], [1.46871, 9.75757, 1.49408], [4.279477, 1.106868, 0.0], [-1.448671, 10.609102, 0.0], [-0.033928, 4.747657, 1.49408], [2.82005, 6.836696, 1.49408]]}}, {"material": "β-Al₁.₅Ga₀.₅O₃", "is_an_ordered_model_of_an_alloy": true, "strains_along_the_cell_vectors_in_the_plane_percent": [0.41, 0.47], "principal_strains_in_the_plane_percent": [0.4, 0.49], "strain_along_the_growth_percent": -0.61, "mean_bonds_A": {"Al–O": 1.93, "Al–O in tetrahedra": 1.773, "Ga–O in tetrahedra": 1.839}, "electronic_permittivity_r2scan": 3.16, "share_of_exact_exchange": 0.317, "orbitals_of_the_edges_r2scan": {"valence": {"O 2p": 0.98, "Al 3p": 0.01}, "conduction": {"O 2s": 0.297, "O 2p": 0.087, "Al 3s": 0.255, "Al 3p": 0.016, "Ga 4s": 0.34, "Ga 4p": 0.005}}, "gap_eV": {"r²SCAN": 4.413, "HSE06": 5.546, "dielectric-dependent hybrid": 7.002, "that hybrid with spin–orbit coupling": 7.003}, "structure_before_relaxing_A": {"symbols": ["O", "O", "O", "O", "O", "O", "O", "O", "O", "O", "O", "O", "Al", "Al", "Al", "Al", "Al", "Al", "Ga", "Ga"], "cell": [[5.69, 0.0, 0.0], [-2.888699, 11.621361, 0.0], [0.0, 0.0, 2.934183]], "positions": [[0.149265, 1.917525, 0.0], [2.703725, 2.010496, 0.0], [0.029535, 5.764195, 0.0], [2.771766, 5.857166, 0.0], [0.097576, 9.610866, 0.0], [2.652036, 9.703837, 0.0], [4.216115, 0.046485, 1.467092], [1.541925, 3.800185, 1.467092], [4.096386, 3.893156, 1.467092], [-1.295085, 7.728205, 1.467092], [1.259375, 7.821176, 1.467092], [-1.414815, 11.574876, 1.467092], [2.921182, 3.951263, 0.0], [-0.119882, 7.670099, 0.0], [1.324468, 1.859418, 1.467092], [1.476833, 9.761944, 1.467092], [4.263567, 1.045923, 0.0], [-1.462266, 10.575439, 0.0], [-0.017917, 4.764758, 1.467092], [2.819217, 6.856603, 1.467092]]}, "structure_after_relaxing_A": {"symbols": ["O", "O", "O", "O", "O", "O", "O", "O", "O", "O", "O", "O", "Al", "Al", "Al", "Al", "Al", "Al", "Ga", "Ga"], "cell": [[5.69, 0.0, 0.0], [-2.888699, 11.621361, 0.0], [0.0, 0.0, 2.924067]], "positions": [[0.164931, 1.830155, 0.0], [2.722509, 1.979024, 0.0], [0.031636, 5.846595, 0.0], [2.769665, 5.774766, 0.0], [0.078792, 9.642337, 0.0], [2.636369, 9.791207, 0.0], [4.213807, 0.07129, 1.462034], [1.549277, 3.73314, 1.462034], [4.065857, 3.868992, 1.462034], [-1.264556, 7.75237, 1.462034], [1.252024, 7.888222, 1.462034], [-1.412506, 11.550071, 1.462034], [2.890907, 3.911079, 0.0], [-0.089606, 7.710282, 0.0], [1.346047, 1.796006, 1.462034], [1.455253, 9.825356, 1.462034], [4.271743, 1.048591, 0.0], [-1.470443, 10.57277, -0.0], [-0.021691, 4.749817, 1.462034], [2.822992, 6.871544, 1.462034]]}}], "superlattice": {"thicknesses_A": {"β-Al₀.₇₅Ga₁.₂₅O₃": 10.5, "β-Al₁.₅Ga₀.₅O₃": 10.2}, "atoms_held": [2, 5, 9, 12, 16, 19, 22, 25, 29, 32, 36, 39, 44, 47, 50, 53, 58, 61, 64, 67, 71, 74, 78, 81, 85, 88, 93, 96, 100, 103, 107, 110, 113, 116, 121, 124, 127, 130, 135, 138], "structure_before_relaxing_A": {"symbols": ["O", "O", "O", "O", "O", "O", "O", "O", "O", "O", "O", "O", "O", "O", "O", "O", "O", "O", "O", "O", "O", "O", "O", "O", "O", "O", "O", "O", "O", "O", "O", "O", "O", "O", "O", "O", "O", "O", "O", "O", "O", "O", "Al", "Al", "Al", "Al", "Al", "Al", "Al", "Al", "Al", "Al", "Ga", "Ga", "Ga", "Ga", "Ga", "Ga", "Ga", "Ga", "Ga", "Ga", "Ga", "Ga", "Ga", "Ga", "Ga", "Ga", "Ga", "Ga", "O", "O", "O", "O", "O", "O", "O", "O", "O", "O", "O", "O", "O", "O", "O", "O", "O", "O", "O", "O", "O", "O", "O", "O", "O", "O", "O", "O", "O", "O", "O", "O", "O", "O", "O", "O", "O", "O", "O", "O", "O", "O", "Al", "Al", "Al", "Al", "Al", "Al", "Al", "Al", "Al", "Al", "Al", "Al", "Al", "Al", "Al", "Al", "Al", "Al", "Al", "Al", "Al", "Ga", "Ga", "Ga", "Ga", "Ga", "Ga", "Ga"], "cell": [[5.69, 0.0, 0.0], [-2.888699, 11.621361, 0.0], [0.0, 0.0, 20.692798]], "positions": [[0.201806, 1.948724, 0.0], [0.201806, 1.948724, 2.988161], [0.201806, 1.948724, 5.976322], [0.201806, 1.948724, 8.964483], [2.680876, 2.050737, 2.988161], [2.680876, 2.050737, 5.976322], [2.680876, 2.050737, 8.964483], [0.009386, 5.801218, 0.0], [0.009386, 5.801218, 2.988161], [0.009386, 5.801218, 5.976322], [0.009386, 5.801218, 8.964483], [2.77587, 5.77902, 2.988161], [2.77587, 5.77902, 5.976322], [2.77587, 5.77902, 8.964483], [0.078107, 9.563183, 0.0], [0.078107, 9.563183, 2.988161], [0.078107, 9.563183, 5.976322], [0.078107, 9.563183, 8.964483], [2.678513, 9.676139, 2.988161], [2.678513, 9.676139, 5.976322], [2.678513, 9.676139, 8.964483], [4.224963, 0.052344, 1.49408], [4.224963, 0.052344, 4.482241], [4.224963, 0.052344, 7.470402], [1.559701, 3.784884, 1.49408], [1.559701, 3.784884, 4.482241], [1.559701, 3.784884, 7.470402], [1.559701, 3.784884, 10.458563], [4.052059, 3.875562, 1.49408], [4.052059, 3.875562, 4.482241], [4.052059, 3.875562, 7.470402], [-1.264488, 7.695537, 1.49408], [-1.264488, 7.695537, 4.482241], [-1.264488, 7.695537, 7.470402], [-1.264488, 7.695537, 10.458563], [1.220147, 7.780746, 1.49408], [1.220147, 7.780746, 4.482241], [1.220147, 7.780746, 7.470402], [1.472433, 0.043346, 1.49408], [1.472433, 0.043346, 4.482241], [1.472433, 0.043346, 7.470402], [1.472433, 0.043346, 10.458563], [2.896753, 3.947461, 0.0], [2.896753, 3.947461, 2.988161], [2.896753, 3.947461, 5.976322], [2.896753, 3.947461, 8.964483], [-0.120386, 7.645602, 2.988161], [-0.120386, 7.645602, 5.976322], [-0.120386, 7.645602, 8.964483], [1.350328, 1.889858, 1.49408], [1.350328, 1.889858, 4.482241], [1.350328, 1.889858, 7.470402], [1.46871, 9.75757, 1.49408], [1.46871, 9.75757, 4.482241], [1.46871, 9.75757, 7.470402], [1.46871, 9.75757, 10.458563], [4.279477, 1.106868, 0.0], [4.279477, 1.106868, 2.988161], [4.279477, 1.106868, 5.976322], [4.279477, 1.106868, 8.964483], [-1.448671, 10.609102, 2.988161], [-1.448671, 10.609102, 5.976322], [-1.448671, 10.609102, 8.964483], [-0.033928, 4.747657, 1.49408], [-0.033928, 4.747657, 4.482241], [-0.033928, 4.747657, 7.470402], [2.82005, 6.836696, 1.49408], [2.82005, 6.836696, 4.482241], [2.82005, 6.836696, 7.470402], [2.82005, 6.836696, 10.458563], [0.164931, 1.830155, 11.920597], [0.164931, 1.830155, 14.844664], [0.164931, 1.830155, 17.768731], [2.722509, 1.979024, 11.920597], [2.722509, 1.979024, 14.844664], [2.722509, 1.979024, 17.768731], [2.722509, 1.979024, -0.0], [0.031636, 5.846595, 11.920597], [0.031636, 5.846595, 14.844664], [0.031636, 5.846595, 17.768731], [2.769665, 5.774766, 11.920597], [2.769665, 5.774766, 14.844664], [2.769665, 5.774766, 17.768731], [2.769665, 5.774766, -0.0], [0.078792, 9.642337, 11.920597], [0.078792, 9.642337, 14.844664], [0.078792, 9.642337, 17.768731], [2.636369, 9.791207, 11.920597], [2.636369, 9.791207, 14.844664], [2.636369, 9.791207, 17.768731], [2.636369, 9.791207, -0.0], [4.213807, 0.07129, 10.458564], [4.213807, 0.07129, 13.382631], [4.213807, 0.07129, 16.306698], [4.213807, 0.07129, 19.230765], [1.549277, 3.73314, 13.382631], [1.549277, 3.73314, 16.306698], [1.549277, 3.73314, 19.230765], [4.065857, 3.868992, 10.458564], [4.065857, 3.868992, 13.382631], [4.065857, 3.868992, 16.306698], [4.065857, 3.868992, 19.230765], [-1.264556, 7.75237, 13.382631], [-1.264556, 7.75237, 16.306698], [-1.264556, 7.75237, 19.230765], [1.252024, 7.888222, 10.458564], [1.252024, 7.888222, 13.382631], [1.252024, 7.888222, 16.306698], [1.252024, 7.888222, 19.230765], [-1.412506, 11.550071, 13.382631], [-1.412506, 11.550071, 16.306698], [-1.412506, 11.550071, 19.230765], [2.890907, 3.911079, 11.920597], [2.890907, 3.911079, 14.844664], [2.890907, 3.911079, 17.768731], [-0.089606, 7.710282, 11.920597], [-0.089606, 7.710282, 14.844664], [-0.089606, 7.710282, 17.768731], [-0.089606, 7.710282, -0.0], [1.346047, 1.796006, 10.458564], [1.346047, 1.796006, 13.382631], [1.346047, 1.796006, 16.306698], [1.346047, 1.796006, 19.230765], [1.455253, 9.825356, 13.382631], [1.455253, 9.825356, 16.306698], [1.455253, 9.825356, 19.230765], [4.271743, 1.048591, 11.920597], [4.271743, 1.048591, 14.844664], [4.271743, 1.048591, 17.768731], [-1.470443, 10.57277, 11.920597], [-1.470443, 10.57277, 14.844664], [-1.470443, 10.57277, 17.768731], [-1.470443, 10.57277, -0.0], [-0.021691, 4.749817, 10.458564], [-0.021691, 4.749817, 13.382631], [-0.021691, 4.749817, 16.306698], [-0.021691, 4.749817, 19.230765], [2.822992, 6.871544, 13.382631], [2.822992, 6.871544, 16.306698], [2.822992, 6.871544, 19.230765]]}, "structure_after_relaxing_A": {"symbols": ["O", "O", "O", "O", "O", "O", "O", "O", "O", "O", "O", "O", "O", "O", "O", "O", "O", "O", "O", "O", "O", "O", "O", "O", "O", "O", "O", "O", "O", "O", "O", "O", "O", "O", "O", "O", "O", "O", "O", "O", "O", "O", "Al", "Al", "Al", "Al", "Al", "Al", "Al", "Al", "Al", "Al", "Ga", "Ga", "Ga", "Ga", "Ga", "Ga", "Ga", "Ga", "Ga", "Ga", "Ga", "Ga", "Ga", "Ga", "Ga", "Ga", "Ga", "Ga", "O", "O", "O", "O", "O", "O", "O", "O", "O", "O", "O", "O", "O", "O", "O", "O", "O", "O", "O", "O", "O", "O", "O", "O", "O", "O", "O", "O", "O", "O", "O", "O", "O", "O", "O", "O", "O", "O", "O", "O", "O", "O", "Al", "Al", "Al", "Al", "Al", "Al", "Al", "Al", "Al", "Al", "Al", "Al", "Al", "Al", "Al", "Al", "Al", "Al", "Al", "Al", "Al", "Ga", "Ga", "Ga", "Ga", "Ga", "Ga", "Ga"], "cell": [[5.69, 0.0, 0.0], [-2.888699, 11.621361, 0.0], [0.0, 0.0, 20.692798]], "positions": [[0.200111, 1.916872, 0.013565], [0.210213, 1.930948, 2.985552], [0.201806, 1.948724, 5.976322], [0.210942, 1.923197, 8.961996], [2.677927, 2.04236, 2.988708], [2.680876, 2.050737, 5.976322], [2.677755, 2.036986, 8.955539], [0.019069, 5.829109, 0.023817], [0.011412, 5.811909, 2.992378], [0.009386, 5.801218, 5.976322], [0.013098, 5.812178, 8.954291], [2.772931, 5.779175, 2.990248], [2.77587, 5.77902, 5.976322], [2.772599, 5.77533, 8.95299], [0.055342, 9.620867, -0.024774], [0.082905, 9.568972, 2.992401], [0.078107, 9.563183, 5.976322], [0.087515, 9.575196, 8.958143], [2.680011, 9.681142, 2.983536], [2.678513, 9.676139, 5.976322], [2.674189, 9.692348, 8.968041], [4.214116, 0.055783, 1.506821], [4.224963, 0.052344, 4.482241], [4.225816, 0.055326, 7.470819], [1.556194, 3.774742, 1.499478], [1.559701, 3.784884, 4.482241], [1.558032, 3.781896, 7.470931], [1.554697, 3.758982, 10.453463], [4.055231, 3.876175, 1.507865], [4.052059, 3.875562, 4.482241], [4.053649, 3.87191, 7.465709], [-1.266779, 7.721946, 1.503455], [-1.264488, 7.695537, 4.482241], [-1.265632, 7.701898, 7.465943], [-1.267159, 7.725404, 10.435621], [1.227966, 7.808587, 1.486008], [1.220147, 7.780746, 4.482241], [1.221433, 7.783782, 7.467845], [1.466005, -0.010044, 1.436655], [1.472433, 0.043346, 4.482241], [1.475432, 0.038751, 7.471231], [1.474413, -0.015833, 10.502306], [2.890163, 3.936506, 0.024759], [2.892601, 3.943715, 2.990002], [2.896753, 3.947461, 5.976322], [2.892618, 3.937529, 8.952539], [-0.11912, 7.660599, 2.99562], [-0.120386, 7.645602, 5.976322], [-0.113201, 7.661204, 8.951443], [1.353401, 1.856422, 1.492771], [1.350328, 1.889858, 4.482241], [1.352038, 1.88213, 7.46858], [1.482814, 9.776975, 1.474973], [1.46871, 9.75757, 4.482241], [1.469188, 9.764283, 7.469911], [1.477574, 9.794936, 10.470422], [4.276157, 1.079186, -0.003795], [4.280245, 1.108841, 2.993467], [4.279477, 1.106868, 5.976322], [4.279721, 1.103103, 8.969111], [-1.444698, 10.614342, 2.977242], [-1.448671, 10.609102, 5.976322], [-1.444579, 10.6089, 8.968592], [-0.03077, 4.752053, 1.503755], [-0.033928, 4.747657, 4.482241], [-0.034283, 4.74774, 7.467375], [2.823824, 6.846375, 1.507069], [2.82005, 6.836696, 4.482241], [2.820756, 6.840468, 7.464507], [2.824071, 6.846708, 10.433312], [0.164381, 1.867121, 11.921835], [0.164931, 1.830155, 14.844664], [0.163014, 1.840871, 17.770374], [2.724005, 2.000614, 11.915198], [2.722509, 1.979024, 14.844664], [2.723674, 1.98621, 17.775132], [2.679797, 2.030528, 0.020456], [0.020901, 5.828114, 11.911314], [0.031636, 5.846595, 14.844664], [0.029029, 5.84081, 17.772771], [2.773356, 5.773075, 11.913413], [2.769665, 5.774766, 14.844664], [2.771233, 5.778903, 17.771919], [2.770333, 5.780731, 0.021417], [0.058464, 9.621422, 11.958269], [0.078792, 9.642337, 14.844664], [0.073896, 9.635829, 17.768694], [2.675624, 9.764938, 11.982084], [2.636369, 9.791207, 14.844664], [2.64186, 9.781062, 17.760174], [2.671823, 9.770439, -0.049934], [4.221988, 0.090578, 10.489801], [4.21667, 0.075143, 13.379544], [4.213807, 0.07129, 16.306698], [4.211536, 0.038473, 19.184895], [1.551788, 3.738692, 13.387685], [1.549277, 3.73314, 16.306698], [1.552501, 3.754284, 19.223866], [4.058098, 3.871119, 10.429416], [4.06529, 3.866417, 13.379448], [4.065857, 3.868992, 16.306698], [4.060126, 3.872764, 19.246206], [-1.264123, 7.734333, 13.383489], [-1.264556, 7.75237, 16.306698], [-1.264032, 7.728858, 19.239245], [1.229448, 7.810845, 10.452464], [1.248067, 7.878703, 13.385589], [1.252024, 7.888222, 16.306698], [1.246639, 7.875427, 19.23527], [-1.407139, 11.56835, 13.393276], [-1.412506, 11.550071, 16.306698], [-1.414591, 11.575331, 19.230713], [2.894293, 3.923023, 11.910933], [2.890907, 3.911079, 14.844664], [2.89037, 3.9213, 17.774088], [-0.103577, 7.68585, 11.913739], [-0.089606, 7.710282, 14.844664], [-0.095618, 7.701358, 17.772536], [-0.108721, 7.686461, 0.021116], [1.34987, 1.845481, 10.457977], [1.347198, 1.811083, 13.385818], [1.346047, 1.796006, 16.306698], [1.351344, 1.824252, 19.226309], [1.450478, 9.817342, 13.398315], [1.455253, 9.825356, 16.306698], [1.45211, 9.800879, 19.214231], [4.275719, 1.080674, 11.936647], [4.271743, 1.048591, 14.844664], [4.271853, 1.057442, 17.758214], [-1.457865, 10.587559, 11.938435], [-1.470443, 10.57277, 14.844664], [-1.471213, 10.577624, 17.773916], [-1.458246, 10.592391, -0.004113], [-0.028039, 4.746415, 10.436915], [-0.022875, 4.748111, 13.382595], [-0.021691, 4.749817, 16.306698], [-0.026638, 4.750462, 19.242315], [2.818757, 6.868022, 13.378693], [2.822992, 6.871544, 16.306698], [2.817886, 6.866525, 19.24253]]}}, "run_times": ["r²SCAN relaxation of a strained layer in the DFT code, 2 runs (20 atoms): 16 to 37 s each on 16 vCPUs (AMD EPYC).", "r²SCAN bands and permittivity of a strained layer in the DFT code, 2 runs (20 atoms): 47 to 121 s each on 16 vCPUs (AMD EPYC, Intel Xeon).", "r²SCAN, HSE06, dielectric-dependent hybrid and spin–orbit levels of a strained layer in the DFT code, 2 runs (20 atoms): 119 to 236 s each on 16 vCPUs (AMD EPYC, Intel Xeon).", "r²SCAN relaxation of the superlattice (140 atoms): 116 s on 16 vCPUs (Intel Xeon)."]}